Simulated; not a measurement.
{"formula": "RuGa2", "space_group": "Fddd", "property": "relaxed structure and ground state", "method": {"name": "revPBE", "program": "dft", "in_general": "The crystal is relaxed with density functional theory in a plane-wave PAW code, using revPBE, a GGA functional, with spin. DFT starts from a learned potential's guess (PET-MAD or PET-OMat) where that lies near the starting structure, and from the starting structure too where the guess goes far. A few collinear magnetic orders are tried wherever a moment survives, and the relaxation keeps the starting symmetry unless such an order lowers it. All this is at 0 K, for perfectly ordered crystals, without zero-point energy, spin–orbit coupling, a Hubbard U or long-range dispersion forces."}, "structure": {"origin_choice": 2, "cell": {"a": 4.811, "b": 8.317, "c": 8.799}, "sites": [["Ru", "8a", 0.125, 0.125, 0.125], ["Ga", "16f", 0.125, 0.455, 0.125]], "relaxed_in": "revPBE", "starting_structure": "a calculated one from the Materials Project", "before_relaxation": {"space_group": "Fddd", "origin_choice": 2, "cell": {"a": 4.727, "b": 8.189, "c": 8.69}, "sites": [["Ru", "8a", 0.125, 0.125, 0.125], ["Ga", "16f", 0.125, 0.4559, 0.125]]}}, "values": {"volume_Å3_per_atom": 14.67, "density_g_per_cm3": 9.07, "formation_energy_eV_per_atom": -0.374, "band_gap_eV": 0.1, "least_direct_gap_eV": 0.82, "magnetic_order": "none"}, "notes_on_the_results": {"notes": ["Relaxed RuGa₂: space group Fddd, 6 atoms in the primitive cell, 14.67 Å³ per atom, 9.07 g/cm³", "Neighbours: Ru has 10 Ga (4 at 2.59, 2 at 2.74 and 4 at 2.79 Å). Ga has 5 Ru (2 at 2.59, 1 at 2.74 and 2 at 2.79 Å) and 5 Ga (2 at 2.62, 2 at 2.75 and 1 at 2.83 Å). The shortest Ru–Ru distance is 3.26 Å.", "Formation energy: −0.374 eV per atom, from hcp Ru (space group P6_3/mmc) and α-Ga (space group Cmce).", "Magnetism: no moments. No lower state came from starting with parallel spins.", "Band gap (revPBE): 0.10 eV, indirect, from Γ to a point near k = (0.68, 0, 0). The least direct gap is 0.82 eV, at a point near k = (0, 0, 0.55). Here k is in the reciprocal axes of the conventional cell."]}, "run_times": {"this_calculation": ["revPBE single point, 5 runs (6 atoms): from 4 s (360 k-points, light settings) to 24 s (10×10×10 k-mesh) on 4 vCPUs, summing to 43 s.", "revPBE relaxation, 2 runs (6 atoms): 6 s (432 k-points, 2 steps) and 8 s (6×6×6 k-mesh, 6 steps) on 4 vCPUs (AMD EPYC).", "revPBE single point with band energies, 3 runs (6 atoms, 256 k-points): from 4 s (bands at 35 k-points) to 7 s (bands at 241 k-points) on 4 vCPUs (AMD EPYC), summing to 15 s.", "Together these used 4.8 vCPU-minutes."]}}